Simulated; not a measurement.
{"formula": "Y3Mg2Pd2CuAl", "space_group": "Amm2", "property": "plasma frequency and Fermi velocity", "method": {"name": "r²SCAN", "program": "The DFT code and BoltzTraP2 26.3.1", "known_error": "In our tests on 28 metals, its plasma frequencies missed the measured ones by 13% in the median and were mostly too high, most of all in the magnets Fe and FeSn, at 1.7 and 2.6 times the measured."}, "notes": ["BoltzTraP2 interpolated the bands from 3432 irreducible k-points. The sums over the Fermi surface are at 300 K, without spin–orbit coupling. The plasma frequency is Drude's, unscreened. All electrons are taken to have one mean free path λ, which isn't calculated. Correlations that make electrons heavier are left out."], "values": {"plasma_frequency_eV": 3.63, "rms_fermi_velocity_1e5_m_per_s": 4.07, "resistivity_times_mean_free_path_1e-16_ohm_m2": 16.5, "lowest_plasma_frequency_eV": 2.42, "highest_plasma_frequency_eV": 5.13, "resistivity_times_mean_free_path_along_best_axis_1e-16_ohm_m2": 8.99, "resistivity_times_mean_free_path_along_worst_axis_1e-16_ohm_m2": 29.8}, "structure": {"cell": {"a": 3.946, "b": 12.905, "c": 7.378}, "sites": [["Y", "2a", 0, 0, 0], ["Y", "4d", 0, 0.2019, 0.3605], ["Mg", "4e", 0.5, 0.1191, 0.6896], ["Pd", "4e", 0.5, 0.1625, 0.0749], ["Cu", "2a", 0, 0, 0.5496], ["Al", "2b", 0.5, 0, 0.3341]], "relaxed_in": "r²SCAN", "starting_structure": "a calculated one from the Open Quantum Materials Database"}, "ground_state": {"method": "r²SCAN", "program": "dft", "energy_above_hull_meV_per_atom": 5, "magnetic_order": "none"}, "notes_on_the_results": {"notes": ["The plasma frequency is 5.13 eV along a, 2.72 along c and 2.42 along b, with a root mean square of 3.63. On their own k-mesh, these sums have 0.64 states per eV and atom at the Fermi level.", "The resistivity times λ is 8.99 × 10⁻¹⁶ Ω m² along a, 26.6 along c and 29.8 along b, with a harmonic mean of 16.5."]}, "run_times": {"this_property": ["r²SCAN single point with band energies (9 atoms, 240 k-points, bands at 79 k-points): 41 s on 4 vCPUs (AMD EPYC).", "r²SCAN single point with band energies, 10 runs (9 atoms, 240 k-points): from 14 s (bands at 195 k-points) to 39 s (bands at 1,144 k-points) on 16 vCPUs (AMD EPYC), summing to 4.5 min.", "BoltzTraP2, band interpolation and Boltzmann transport, 4 runs (9 atoms, 6 bands): from 5 s (79 irreducible k-points) to 13 s (1,276 irreducible k-points) on 4 vCPUs (AMD EPYC), summing to 31 s.", "BoltzTraP2, band interpolation and Boltzmann transport (9 atoms, 6 bands, 3,432 irreducible k-points): 50 s on 32 vCPUs (AMD EPYC).", "Together these used 1.7 vCPU-hours."]}}